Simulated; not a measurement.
{"formula": "LaAg6F12", "space_group": "R-3", "property": "effective masses", "method": {"name": "r²SCAN without spin–orbit coupling or phonons, as the bare bands' conductivity masses, averaged over each edge's carriers at 300 K", "program": "The DFT code and BoltzTraP2 26.3.1"}, "notes": ["A carrier's mass is the harmonic mean over directions.", "The distance to the next band is the least at one k-point, among the states within 0.1 eV of the edge.", "A density-of-states mass is that of one band with both spins which would hold as many carriers.", "The moments are held in their order, which a real crystal may have lost at 300 K. Another order, even of nearly the same energy, can halve or double a heavy mass.", "Coordinates of k are in the reciprocal axes of the conventional cell.", "The remaining notes are on the crystal's structure and ground state.", "r²SCAN can choose the wrong magnetic order, or give one to a crystal that really has none."], "caution": "Some of these results are doubtful; see the notes after them.", "structure": {"cell": {"a": 10.339, "c": 9.754}, "sites": [["Ag", "18f", 0.0207, 0.2468, 0.6413], ["La", "3a", 0, 0, 0], ["F", "18f", 0.002, 0.2083, 0.3819], ["F", "18f", -0.0008, 0.8123, 0.1311]], "relaxed_in": "r²SCAN", "starting_structure": "a calculated one from the Alexandria database"}, "values": {"electron_mass_mₑ": 4.6, "electron_masses_by_direction_mₑ": {"in the ab plane": 3.4, "along c": 18}, "electron_density_of_states_mass_mₑ": 8.1, "effective_density_of_conduction_states_at_300_K_per_cm3": 5.8e+20, "conduction_bottom_at": "zone-boundary point k = (0.5, 0.5, 0)", "distance_to_the_next_conduction_band_of_its_spin_eV": 0.0, "distance_to_the_conduction_bottom_of_the_other_spin_eV": 2.31, "hole_mass_mₑ": 3.9, "hole_masses_by_direction_mₑ": {"in the ab plane": 3.0, "along c": 10}, "hole_density_of_states_mass_mₑ": 7.4, "effective_density_of_valence_states_at_300_K_per_cm3": 5e+20, "valence_top_at": "zone-boundary point k = (0.5, 0.5, 0)", "distance_to_the_next_valence_band_of_its_spin_eV": 0.0, "distance_to_the_valence_top_of_the_other_spin_eV": 0.28}, "ground_state": {"method": "r²SCAN", "program": "dft", "energy_above_hull_meV_per_atom": 79, "magnetic_order": "ferromagnetic"}, "notes_on_the_results": {"notes": ["The gap of these bands, 0.15 eV, is well under HSE06's, 0.40, so their edges may be other states than the real ones, or have other shapes.", "The remaining notes are on the crystal's structure and ground state.", "Without a U, the gap in r²SCAN of a compound with moments on an open d shell can be several times too narrow."], "on_the_method": {"known_error": "We have no test on magnets or on bands as narrow as its electrons' and holes', whose masses depend strongly on the functional, and whose real carriers often hop as small polarons."}}, "run_times": {"this_property": ["r²SCAN single point with band energies, 5 runs (19 atoms, 162 k-points, spin-polarised): from 24 s (bands at 32 k-points) to 90 s (bands at 320 k-points) on 16 vCPUs (Intel Xeon), summing to 5.2 min.", "BoltzTraP2, band interpolation and Boltzmann transport (19 atoms, 9 bands, 494 irreducible k-points): 5 s on 4 vCPUs (Intel Xeon).", "Together these used 83 vCPU-minutes."]}}